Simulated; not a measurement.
{"formula": "YBiFe2O6", "space_group": "R3", "property": "spontaneous polarisation and its reversal", "method": {"name": "r²SCAN+U (U = 2.5 eV on Fe), by the Berry phase along a path from a relaxed non-polar structure, at 0 K", "program": "The DFT code, with our own scripts for that structure, the path, the branch and the barrier", "known_error": "In our tests on 22 ferroelectric phases, the polarisation at 0 K was typically 28% from the one measured at finite temperature and usually too high, by half or more in all five with barriers under 5 meV per atom. At worst it was 6.6 times the measured one in SrBi₂Ta₂O₉ and 3.5 times in Sn₂P₂S₆, or 1.9 and 2.3 times other published values, which we took up only after seeing those misses. No measurement tests the barrier or the field."}, "notes": ["The polarisation is the change from the reference, a non-polar structure halfway to the reversed crystal, on the one branch that the Berry phase follows over 6 points of a path from there to the crystal, which are interpolated and not relaxed. It is the charge that this route carries, and one that moves other atoms, or turns whole molecules, can give another size or the opposite sign.", "The reference was relaxed with its symmetry held, and is given with its own axes, origin and order of sites.", "The shifts of the crystal's sites run from the reference to the crystal, and are measured from the mean of the O atoms.", "The reference is the top of the path. Another route could be easier.", "The ideal field comes from the path's steepest slope of the energy against the polarisation, with the whole crystal turning over at once. Real crystals switch at far lower fields, by moving the walls between domains, if they don't break down first.", "References were sought only in the crystal's primitive cell. An antipolar order that needs a larger cell wasn't tried, and could lie far lower, even below the crystal.", "Where a cation has a lone pair, as Pb, Bi and Sn can, r²SCAN can greatly overstate the polar distortion, as it did in PbTiO₃ and Sn₂P₂S₆.", "The values leave out spin–orbit coupling.", "The remaining notes are on the crystal's structure and ground state.", "In our tests on oxides, the gap in r²SCAN with a U missed measured ones by 0.5 eV on average, and was about as often too wide as too narrow.", "With spin–orbit coupling a gap in r²SCAN+U is usually too narrow, so it needn't be nearer the real one than the gap without.", "r²SCAN+U can choose the wrong magnetic order, or give one to a crystal that really has none."], "caution": "Some of these results are doubtful; see the notes after them.", "structure": {"cell": {"a": 5.507, "c": 13.753}, "sites": [["Y", "3a", 0, 0, 0], ["Bi", "3a", 0, 0, 0.5004], ["Fe", "3a", 0, 0, 0.224], ["Fe", "3a", 0, 0, 0.7265], ["O", "9b", 0.076, 0.3515, 0.292], ["O", "9b", 0.0971, 0.7487, 0.7939]], "relaxed_in": "r²SCAN+U (U = 2.5 eV on Fe)", "starting_structure": "a calculated one from the Open Quantum Materials Database"}, "values": {"spontaneous_polarisation_μC_per_cm2": 77.9, "switching_barrier_upper_bound_meV_per_atom": 35.8, "polar_well_depth_upper_bound_meV_per_atom": 35.8, "ideal_switching_field_upper_bound_MV_per_cm": 9.5, "its_components_along_the_axes_μC_per_cm2": {"c": 77.9}, "quanta_between_branches_μC_per_cm2": {"c": 183}, "shifts_along_the_polarisation_Å": {"Y": 0.55, "Bi": 0.56, "Fe1": 0.19, "Fe2": 0.24, "O1": -0.01, "O2": 0.01}, "reference_band_gap_eV": 2.2, "reference_energy_above_the_crystal_meV_per_atom": 35.8, "reference_structure": {"space_group": "R32", "cell": {"a": 5.535, "c": 13.18}, "sites": [["Y", "3a", 0, 0, 0], ["Bi", "3b", 0, 0, 0.5], ["Fe", "6c", 0, 0, 0.2508], ["O", "9d", 0.4017, 0, 0], ["O", "9e", 0.5836, 0, 0.5]]}}, "ground_state": {"method": "r²SCAN+U", "program": "dft", "energy_above_hull_meV_per_atom": 41, "magnetic_order": "ferrimagnetic"}, "notes_on_the_results": {"notes": ["The path has a gap at every point that was calculated.", "The search went on to far references, which take a large shear, or a shift of over 1.2 Å for some atom or 0.56 Å as a root mean square, but any that DFT was given couldn't be relaxed, or changed too far as it relaxed.", "The remaining notes are on the crystal's structure and ground state.", "Its opposed Fe moments are equal, as in an antiferromagnet, and it counts as ferrimagnetic only because no symmetry relates their sites."]}, "run_times": {"this_property": ["r²SCAN+U relaxation (10 atoms, 4×4×4 k-mesh, spin-polarised, 6 steps): 18 s on 4 vCPUs (AMD EPYC).", "r²SCAN+U relaxation, 4 runs (10 atoms, spin-polarised): from 15 s (80 k-points, 5 steps) to 44 s (320 k-points, 7 steps) on 16 vCPUs (AMD EPYC), summing to 2.3 min.", "r²SCAN+U single point (10 atoms, 7×7×7 k-mesh, spin-polarised): 27 s on 4 vCPUs (AMD EPYC).", "r²SCAN+U single point, 2 runs (10 atoms, spin-polarised): 13 s (288 k-points) and 34 s (700 k-points) on 16 vCPUs (AMD EPYC).", "r²SCAN+U single point with band energies, 3 runs (10 atoms, 7×7×7 k-mesh, spin-polarised): from 9 s (bands at 30 k-points) to 14 s (bands at 92 k-points) on 16 vCPUs (AMD EPYC), summing to 35 s.", "r²SCAN+U single point with Berry-phase polarisation, 6 runs (10 atoms, 6×6×6 k-mesh, spin-polarised): 19 to 28 s each on 4 vCPUs (AMD EPYC), summing to 2.3 min.", "The learned potential PET-OMat, screening of polarisation-switching paths (10 atoms, 2 paths): 18 s on 4 vCPUs (Intel Xeon).", "Together these used 72 vCPU-minutes."]}}